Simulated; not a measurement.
{"material": "amorphous Al₀.₇Nb₀.₃O₁.₈ on GaN", "family": "amorphous insulators on GaN and silicon carbide", "design": {"channel": "GaN", "host": "Al", "guest": "Nb", "share": 0.3, "nitrogen": 0}, "what": "one periodic stack of amorphous Al₀.₇Nb₀.₃O₁.₈ and GaN(0001), with two interfaces", "formula": "Al28Ga120Nb12H18N120O81", "method": "Quenched from the melt with the learned potential PET-MAD, and partly relaxed in r²SCAN with the channel's inner planes held. The barriers use this stack's line-up, HSE06 edges for the channel, and dielectric-dependent PBE0 edges for the vibrating glass. The channel is two mirrored halves, whose backs are capped with hydrogen and face each other across a gap.", "check_against_measurements": {"summary": "Barriers for holes were compared with 18 photoemission values from three groups, mostly of simple oxides on GaN. A change of insulator within one group's values was 0.63 eV off, against 1.03 eV for predicting no change, but among the metal oxides alone it was hardly better than predicting no change. Barriers for electrons failed the same check (1.6 eV off, no better than no change), and oxynitrides, the interface's own dipole and the other properties are unchecked.", "properties": {"barrier for holes": {"bar": "missed, with an error in a change of 0.63 eV, where 0.5 was allowed and predicting no change gives 1.03", "least_change_taken_as_resolved": "0.65 eV"}}, "failed": {"barrier for electrons": "an error in a change of 1.63 eV, against a bar of 0.50 and 1.60 for predicting no change"}}, "known_limit": "Against 12 measured cases on GaN and SiC, ten of this method's conduction edges were within about 0.8 eV, as often high as low. MgO's was about 3 eV too low, and that of an oxide of Al and Ti 1.5 eV too high. So a change in the barrier for electrons between insulators was no better than predicting none.", "caveats": ["By our own rule, a cell is partly crystallised if its cations' strongest Bragg peak is over half a perfect crystal's. Glassy ones have 0.15 to 0.4 of it, and some lie between.", "The hybrid's gaps of these glasses can miss those of real films by about 2 eV either way. Silica's is 9.9 eV against a measured 8.9 (Afanas'ev and Stesmans, 2000), and MgO's barriers on GaN are 2.3 eV for holes and 0.1 for electrons, against a measured 1.2 and 2.8 (Supardan and colleagues, 2019)."], "against_photoemission": "This very pair wasn't compared. In the check's Al₂O₃ on GaN, the insulator's conduction edge over the channel's valence edge is 0.13 eV above the median of 3 series of measurements (whose values span 0.8 eV), and the barrier for holes is within 0.1 eV of the median of 2 series of measurements (whose values span 0.8 eV). This design may miss by another amount.", "quench_ps": 13.8, "partly_crystallised": false, "strongest_bragg_peak_of_the_cations": 0.232, "barriers_ev": {"electrons": 0.964, "holes": 1.869}, "r2scan_gap_at_one_k_point_ev": 1.864, "largest_force_left_ev_angstrom": 0.054, "structure_from_learned_potential": {"lattice_angstrom": [[9.567, 5.524, 0.0], [-9.567, 5.524, 0.0], [0.0, 0.0, 45.385]], "sites_fractional": [["Ga", 0.9956, 0.4972, 0.6157], ["Ga", 0.1642, 0.8265, 0.6198], ["Ga", 0.9899, 0.9898, 0.618], ["Ga", 0.1666, 0.3303, 0.6157], ["Ga", 0.3249, 0.6562, 0.6189], ["Ga", 0.3299, 0.1663, 0.6167], ["Ga", 0.5022, 0.513, 0.6184], ["Ga", 0.6595, 0.8282, 0.6255], ["Ga", 0.4942, 0.9913, 0.6227], ["Ga", 0.6601, 0.3316, 0.6145], ["Ga", 0.8323, 0.6628, 0.6182], ["Ga", 0.833, 0.1653, 0.6179], ["N", 0.1634, 0.6622, 0.6035], ["N", 0.3326, 0.9959, 0.6054], ["N", 0.1591, 0.1561, 0.6036], ["N", 0.3319, 0.4989, 0.6022], ["N", 0.4945, 0.8272, 0.6073], ["N", 0.4962, 0.3392, 0.604], ["N", 0.6734, 0.6752, 0.6038], ["N", 0.8264, 0.9968, 0.6048], ["N", 0.6606, 0.1596, 0.6055], ["N", 0.8291, 0.4954, 0.6025], ["N", 0.0019, 0.8308, 0.6042], ["N", 0.9976, 0.3307, 0.6032], ["Ga", 0.1672, 0.6668, 0.561], ["Ga", 0.3336, 0.9983, 0.5621], ["Ga", 0.1651, 0.1644, 0.5609], ["Ga", 0.3339, 0.5008, 0.5605], ["Ga", 0.5006, 0.8326, 0.5631], ["Ga", 0.499, 0.3352, 0.5609], ["Ga", 0.6681, 0.6693, 0.5617], ["Ga", 0.8315, 0.9983, 0.562], ["Ga", 0.6654, 0.164, 0.5616], ["Ga", 0.8332, 0.5006, 0.5602], ["Ga", 0.0008, 0.8332, 0.5615], ["Ga", 0.9996, 0.3327, 0.5606], ["N", 0.0, 0.5, 0.5469], ["N", 0.1667, 0.8333, 0.5469], ["N", 0.0, 0.0, 0.5469], ["N", 0.1667, 0.3333, 0.5469], ["N", 0.3333, 0.6667, 0.5469], ["N", 0.3333, 0.1667, 0.5469], ["N", 0.5, 0.5, 0.5469], ["N", 0.6667, 0.8333, 0.5469], ["N", 0.5, 0.0, 0.5469], ["N", 0.6667, 0.3333, 0.5469], ["N", 0.8333, 0.6667, 0.5469], ["N", 0.8333, 0.1667, 0.5469], ["Ga", 0.0, 0.5, 0.5038], ["Ga", 0.1667, 0.8333, 0.5038], ["Ga", 0.0, 0.0, 0.5038], ["Ga", 0.1667, 0.3333, 0.5038], ["Ga", 0.3333, 0.6667, 0.5038], ["Ga", 0.3333, 0.1667, 0.5038], ["Ga", 0.5, 0.5, 0.5038], ["Ga", 0.6667, 0.8333, 0.5038], ["Ga", 0.5, 0.0, 0.5038], ["Ga", 0.6667, 0.3333, 0.5038], ["Ga", 0.8333, 0.6667, 0.5038], ["Ga", 0.8333, 0.1667, 0.5038], ["N", 0.1667, 0.6667, 0.4897], ["N", 0.3333, 1.0, 0.4897], ["N", 0.1667, 0.1667, 0.4897], ["N", 0.3333, 0.5, 0.4897], ["N", 0.5, 0.8333, 0.4897], ["N", 0.5, 0.3333, 0.4897], ["N", 0.6667, 0.6667, 0.4897], ["N", 0.8333, 1.0, 0.4897], ["N", 0.6667, 0.1667, 0.4897], ["N", 0.8333, 0.5, 0.4897], ["N", 0.0, 0.8333, 0.4897], ["N", 1.0, 0.3333, 0.4897], ["Ga", 0.1667, 0.6667, 0.4465], ["Ga", 0.3333, 1.0, 0.4465], ["Ga", 0.1667, 0.1667, 0.4465], ["Ga", 0.3333, 0.5, 0.4465], ["Ga", 0.5, 0.8333, 0.4465], ["Ga", 0.5, 0.3333, 0.4465], ["Ga", 0.6667, 0.6667, 0.4465], ["Ga", 0.8333, 1.0, 0.4465], ["Ga", 0.6667, 0.1667, 0.4465], ["Ga", 0.8333, 0.5, 0.4465], ["Ga", 0.0, 0.8333, 0.4465], ["Ga", 1.0, 0.3333, 0.4465], ["N", 0.0, 0.5, 0.4324], ["N", 0.1667, 0.8333, 0.4324], ["N", 0.0, 0.0, 0.4324], ["N", 0.1667, 0.3333, 0.4324], ["N", 0.3333, 0.6667, 0.4324], ["N", 0.3333, 0.1667, 0.4324], ["N", 0.5, 0.5, 0.4324], ["N", 0.6667, 0.8333, 0.4324], ["N", 0.5, 0.0, 0.4324], ["N", 0.6667, 0.3333, 0.4324], ["N", 0.8333, 0.6667, 0.4324], ["N", 0.8333, 0.1667, 0.4324], ["Ga", 0.0, 0.5, 0.3893], ["Ga", 0.1667, 0.8333, 0.3893], ["Ga", 0.0, 0.0, 0.3893], ["Ga", 0.1667, 0.3333, 0.3893], ["Ga", 0.3333, 0.6667, 0.3893], ["Ga", 0.3333, 0.1667, 0.3893], ["Ga", 0.5, 0.5, 0.3893], ["Ga", 0.6667, 0.8333, 0.3893], ["Ga", 0.5, 0.0, 0.3893], ["Ga", 0.6667, 0.3333, 0.3893], ["Ga", 0.8333, 0.6667, 0.3893], ["Ga", 0.8333, 0.1667, 0.3893], ["N", 0.1667, 0.6667, 0.3752], ["N", 0.3333, 1.0, 0.3752], ["N", 0.1667, 0.1667, 0.3752], ["N", 0.3333, 0.5, 0.3752], ["N", 0.5, 0.8333, 0.3752], ["N", 0.5, 0.3333, 0.3752], ["N", 0.6667, 0.6667, 0.3752], ["N", 0.8333, 1.0, 0.3752], ["N", 0.6667, 0.1667, 0.3752], ["N", 0.8333, 0.5, 0.3752], ["N", 0.0, 0.8333, 0.3752], ["N", 1.0, 0.3333, 0.3752], ["H", 0.3333, 1.0, 0.3527], ["H", 0.1667, 0.1667, 0.3527], ["H", 0.3333, 0.5, 0.3527], ["H", 0.5, 0.8333, 0.3527], ["H", 0.6667, 0.6667, 0.3527], ["H", 0.6667, 0.1667, 0.3527], ["H", 0.8333, 0.5, 0.3527], ["H", 0.0, 0.8333, 0.3527], ["H", 1.0, 0.3333, 0.3527], ["Ga", 0.9973, 0.4976, 0.0001], ["Ga", 0.1703, 0.8316, 0.9996], ["Ga", 0.994, 0.9952, 0.0008], ["Ga", 0.1653, 0.3338, 0.9998], ["Ga", 0.3312, 0.6658, 0.0042], ["Ga", 0.3328, 0.1696, 0.0005], ["Ga", 0.5, 0.4995, 0.0014], ["Ga", 0.6632, 0.8325, 0.9992], ["Ga", 0.4981, 0.0009, 0.9982], ["Ga", 0.6655, 0.3355, 0.0015], ["Ga", 0.8325, 0.666, 0.9979], ["Ga", 0.8277, 0.1617, 0.0003], ["N", 0.1637, 0.6646, 0.0158], ["N", 0.3333, 0.0028, 0.0132], ["N", 0.1617, 0.1636, 0.0133], ["N", 0.3322, 0.497, 0.0154], ["N", 0.5001, 0.8367, 0.0144], ["N", 0.4987, 0.334, 0.0151], ["N", 0.6678, 0.6679, 0.0135], ["N", 0.8285, 0.9961, 0.0147], ["N", 0.6628, 0.1672, 0.0138], ["N", 0.833, 0.5022, 0.0141], ["N", 0.0008, 0.8299, 0.0128], ["N", 0.9961, 0.3284, 0.0133], ["Ga", 0.1657, 0.6664, 0.0579], ["Ga", 0.3337, 0.0002, 0.0567], ["Ga", 0.1659, 0.1663, 0.0569], ["Ga", 0.3332, 0.499, 0.0579], ["Ga", 0.501, 0.8348, 0.0573], ["Ga", 0.5, 0.3335, 0.0577], ["Ga", 0.6675, 0.6673, 0.0568], ["Ga", 0.8325, 0.9993, 0.0573], ["Ga", 0.6658, 0.1664, 0.057], ["Ga", 0.8339, 0.5011, 0.057], ["Ga", 0.0001, 0.8321, 0.0565], ["Ga", 0.9996, 0.3327, 0.0568], ["N", 0.0, 0.5, 0.0713], ["N", 0.1667, 0.8333, 0.0713], ["N", 0.0, 0.0, 0.0713], ["N", 0.1667, 0.3333, 0.0713], ["N", 0.3333, 0.6667, 0.0713], ["N", 0.3333, 0.1667, 0.0713], ["N", 0.5, 0.5, 0.0713], ["N", 0.6667, 0.8333, 0.0713], ["N", 0.5, 0.0, 0.0713], ["N", 0.6667, 0.3333, 0.0713], ["N", 0.8333, 0.6667, 0.0713], ["N", 0.8333, 0.1667, 0.0713], ["Ga", 0.0, 0.5, 0.1144], ["Ga", 0.1667, 0.8333, 0.1144], ["Ga", 0.0, 0.0, 0.1144], ["Ga", 0.1667, 0.3333, 0.1144], ["Ga", 0.3333, 0.6667, 0.1144], ["Ga", 0.3333, 0.1667, 0.1144], ["Ga", 0.5, 0.5, 0.1144], ["Ga", 0.6667, 0.8333, 0.1144], ["Ga", 0.5, 0.0, 0.1144], ["Ga", 0.6667, 0.3333, 0.1144], ["Ga", 0.8333, 0.6667, 0.1144], ["Ga", 0.8333, 0.1667, 0.1144], ["N", 0.1667, 0.6667, 0.1286], ["N", 0.3333, 1.0, 0.1286], ["N", 0.1667, 0.1667, 0.1286], ["N", 0.3333, 0.5, 0.1286], ["N", 0.5, 0.8333, 0.1286], ["N", 0.5, 0.3333, 0.1286], ["N", 0.6667, 0.6667, 0.1286], ["N", 0.8333, 1.0, 0.1286], ["N", 0.6667, 0.1667, 0.1286], ["N", 0.8333, 0.5, 0.1286], ["N", 0.0, 0.8333, 0.1286], ["N", 1.0, 0.3333, 0.1286], ["Ga", 0.1667, 0.6667, 0.1717], ["Ga", 0.3333, 1.0, 0.1717], ["Ga", 0.1667, 0.1667, 0.1717], ["Ga", 0.3333, 0.5, 0.1717], ["Ga", 0.5, 0.8333, 0.1717], ["Ga", 0.5, 0.3333, 0.1717], ["Ga", 0.6667, 0.6667, 0.1717], ["Ga", 0.8333, 1.0, 0.1717], ["Ga", 0.6667, 0.1667, 0.1717], ["Ga", 0.8333, 0.5, 0.1717], ["Ga", 0.0, 0.8333, 0.1717], ["Ga", 1.0, 0.3333, 0.1717], ["N", 0.0, 0.5, 0.1858], ["N", 0.1667, 0.8333, 0.1858], ["N", 0.0, 0.0, 0.1858], ["N", 0.1667, 0.3333, 0.1858], ["N", 0.3333, 0.6667, 0.1858], ["N", 0.3333, 0.1667, 0.1858], ["N", 0.5, 0.5, 0.1858], ["N", 0.6667, 0.8333, 0.1858], ["N", 0.5, 0.0, 0.1858], ["N", 0.6667, 0.3333, 0.1858], ["N", 0.8333, 0.6667, 0.1858], ["N", 0.8333, 0.1667, 0.1858], ["Ga", 0.0, 0.5, 0.2289], ["Ga", 0.1667, 0.8333, 0.2289], ["Ga", 0.0, 0.0, 0.2289], ["Ga", 0.1667, 0.3333, 0.2289], ["Ga", 0.3333, 0.6667, 0.2289], ["Ga", 0.3333, 0.1667, 0.2289], ["Ga", 0.5, 0.5, 0.2289], ["Ga", 0.6667, 0.8333, 0.2289], ["Ga", 0.5, 0.0, 0.2289], ["Ga", 0.6667, 0.3333, 0.2289], ["Ga", 0.8333, 0.6667, 0.2289], ["Ga", 0.8333, 0.1667, 0.2289], ["N", 0.1667, 0.6667, 0.243], ["N", 0.3333, 1.0, 0.243], ["N", 0.1667, 0.1667, 0.243], ["N", 0.3333, 0.5, 0.243], ["N", 0.5, 0.8333, 0.243], ["N", 0.5, 0.3333, 0.243], ["N", 0.6667, 0.6667, 0.243], ["N", 0.8333, 1.0, 0.243], ["N", 0.6667, 0.1667, 0.243], ["N", 0.8333, 0.5, 0.243], ["N", 0.0, 0.8333, 0.243], ["N", 1.0, 0.3333, 0.243], ["H", 0.3333, 1.0, 0.2655], ["H", 0.1667, 0.1667, 0.2655], ["H", 0.3333, 0.5, 0.2655], ["H", 0.5, 0.8333, 0.2655], ["H", 0.6667, 0.6667, 0.2655], ["H", 0.6667, 0.1667, 0.2655], ["H", 0.8333, 0.5, 0.2655], ["H", 0.0, 0.8333, 0.2655], ["H", 1.0, 0.3333, 0.2655], ["O", 0.8478, 0.6538, 0.6572], ["O", 0.3217, 0.0199, 0.7069], ["O", 0.4767, 0.6847, 0.8647], ["O", 0.5497, 0.4939, 0.7492], ["O", 0.702, 0.1549, 0.9044], ["O", 0.7134, 0.6678, 0.9032], ["Al", 0.9893, 0.594, 0.7887], ["O", 0.3054, 0.7557, 0.8542], ["O", 0.7769, 0.9476, 0.912], ["O", 0.944, 0.9524, 0.9615], ["Al", 0.3678, 0.1243, 0.8212], ["O", 0.5289, 0.8503, 0.8064], ["Al", 0.5167, 0.325, 0.8714], ["O", 0.1359, 0.9219, 0.7538], ["O", 0.0509, 0.8909, 0.7001], ["Al", 0.4137, 0.5957, 0.6796], ["Al", 0.368, 0.4949, 0.8545], ["O", 0.3656, 0.17, 0.656], ["Al", 0.1678, 0.6413, 0.9479], ["Al", 0.5462, 0.9929, 0.7812], ["Al", 0.0852, 0.4306, 0.7397], ["O", 0.5078, 0.3094, 0.7083], ["O", 0.198, 0.0657, 0.8074], ["O", 0.492, 0.2954, 0.8105], ["O", 0.6312, 0.8079, 0.9579], ["O", 0.5273, 0.9634, 0.7407], ["O", 0.4801, 0.983, 0.6658], ["O", 0.0939, 0.4328, 0.701], ["O", 0.5164, 0.4784, 0.8594], ["Al", 0.7792, 0.3054, 0.8833], ["O", 0.2394, 0.2208, 0.9054], ["O", 0.0143, 0.5096, 0.9607], ["O", 0.9799, 0.4864, 0.6571], ["O", 0.1655, 0.916, 0.8563], ["O", 0.3527, 0.2162, 0.9607], ["O", 0.8525, 0.47, 0.8148], ["Nb", 0.7031, 0.4899, 0.9301], ["Al", 0.4732, 0.6553, 0.9464], ["Al", 0.0673, 0.2768, 0.8587], ["O", 0.6854, 0.9251, 0.6624], ["O", 0.2049, 0.8142, 0.9604], ["O", 0.3941, 0.5748, 0.9137], ["Al", 0.6301, 0.6617, 0.8694], ["O", 0.4945, 0.9941, 0.9569], ["Nb", 0.5725, 0.937, 0.7004], ["O", 0.0148, 0.6104, 0.8625], ["O", 0.1645, 0.7857, 0.6591], ["O", 0.8139, 0.668, 0.9552], ["Al", 0.1977, 0.9211, 0.7877], ["Al", 0.1468, 0.7552, 0.8464], ["O", 0.351, 0.5506, 0.8186], ["Al", 0.075, 0.1028, 0.8219], ["Nb", 0.8113, 0.3351, 0.6776], ["Al", 0.3431, 0.8931, 0.9316], ["O", 0.7777, 0.726, 0.7102], ["O", 0.664, 0.3225, 0.656], ["Al", 0.1906, 0.4397, 0.7993], ["O", 0.2069, 0.4294, 0.7624], ["Al", 0.8329, 0.3774, 0.744], ["O", 0.6722, 0.3771, 0.9618], ["O", 0.7057, 0.762, 0.7706], ["Al", 0.8947, 0.7932, 0.6792], ["Nb", 0.7302, 0.6386, 0.7459], ["O", 0.0099, 0.9043, 0.9062], ["Al", 0.4123, 0.3724, 0.7271], ["Nb", 0.3334, 0.3382, 0.9366], ["Nb", 0.853, 0.8451, 0.9292], ["Nb", 0.1877, 0.0362, 0.887], ["Al", 0.9766, 0.4726, 0.8407], ["O", 0.0933, 0.517, 0.8113], ["O", 0.266, 0.2168, 0.7392], ["O", 0.9261, 0.9445, 0.6578], ["O", 0.2104, 0.4245, 0.8712], ["O", 0.9236, 0.3154, 0.8618], ["O", 0.5315, 0.6113, 0.653], ["O", 0.0435, 0.1478, 0.6987], ["O", 0.3399, 0.4425, 0.7027], ["O", 0.8099, 0.4453, 0.9076], ["O", 0.229, 0.7123, 0.9133], ["Al", 0.1376, 0.6033, 0.6784], ["O", 0.4984, 0.5135, 0.9597], ["O", 0.0684, 0.1163, 0.8611], ["O", 0.4842, 0.7471, 0.7025], ["O", 0.6996, 0.7577, 0.8367], ["O", 0.8674, 0.1985, 0.6604], ["O", 0.5256, 0.3697, 0.9102], ["O", 0.6614, 0.1701, 0.6988], ["O", 0.6328, 0.1357, 0.8101], ["O", 0.1089, 0.759, 0.8062], ["O", 0.7789, 0.1131, 0.9615], ["O", 0.862, 0.6282, 0.7688], ["Nb", 0.7268, 0.8692, 0.8028], ["O", 0.3796, 0.9963, 0.7963], ["Al", 0.1874, 0.8512, 0.6956], ["Al", 0.4126, 0.7266, 0.8307], ["O", 0.9744, 0.0452, 0.7534], ["O", 0.2995, 0.0038, 0.9116], ["O", 0.3687, 0.1692, 0.8593], ["O", 0.2067, 0.3308, 0.6531], ["O", 0.7705, 0.0049, 0.7126], ["Al", 0.8671, 0.0478, 0.6774], ["Al", 0.3606, 0.7028, 0.8925], ["Al", 0.1616, 0.3246, 0.6884], ["O", 0.1709, 0.7011, 0.7105], ["O", 0.1067, 0.2772, 0.819], ["O", 0.4815, 0.8665, 0.9115], ["O", 0.8248, 0.4438, 0.7099], ["O", 0.3276, 0.6549, 0.9636], ["O", 0.6904, 0.3256, 0.7664], ["Al", 0.8442, 0.0884, 0.7465], ["O", 0.9993, 0.5101, 0.757], ["O", 0.7291, 0.0203, 0.777], ["Nb", 0.4718, 0.1587, 0.6857], ["O", 0.9099, 0.981, 0.811], ["Nb", 0.6617, 0.0135, 0.9307], ["Nb", 0.6666, 0.3123, 0.8069], ["Nb", 0.1114, 0.048, 0.7299], ["O", 0.907, 0.267, 0.7423], ["O", 0.1969, 0.3424, 0.9592], ["O", 0.6637, 0.318, 0.8581], ["O", 0.2863, 0.6176, 0.6595]]}, "structure_after_r2scan": {"lattice_angstrom": [[9.567, 5.524, 0.0], [-9.567, 5.524, 0.0], [0.0, 0.0, 45.385]], "sites_fractional": [["Ga", 0.9975, 0.4986, 0.6153], ["Ga", 0.1671, 0.8283, 0.6197], ["Ga", 0.9941, 0.993, 0.6178], ["Ga", 0.1686, 0.3312, 0.6154], ["Ga", 0.3272, 0.6575, 0.6186], ["Ga", 0.3325, 0.1671, 0.6165], ["Ga", 0.5045, 0.5134, 0.6186], ["Ga", 0.6646, 0.8337, 0.6246], ["Ga", 0.4971, 0.9935, 0.622], ["Ga", 0.6629, 0.3332, 0.6144], ["Ga", 0.8346, 0.6654, 0.6184], ["Ga", 0.8358, 0.1678, 0.6176], ["N", 0.1656, 0.6638, 0.6035], ["N", 0.3349, 0.9969, 0.6052], ["N", 0.1625, 0.158, 0.6034], ["N", 0.3341, 0.4999, 0.6024], ["N", 0.4972, 0.8287, 0.6072], ["N", 0.4988, 0.34, 0.6041], ["N", 0.675, 0.6771, 0.6042], ["N", 0.8299, 0.9993, 0.6048], ["N", 0.6633, 0.1615, 0.6053], ["N", 0.8311, 0.498, 0.6026], ["N", 0.0044, 0.8326, 0.6043], ["N", 0.9998, 0.3325, 0.6031], ["Ga", 0.1674, 0.6671, 0.5609], ["Ga", 0.3337, 0.9985, 0.5619], ["Ga", 0.1656, 0.1646, 0.5607], ["Ga", 0.3342, 0.5008, 0.5605], ["Ga", 0.5007, 0.8328, 0.5628], ["Ga", 0.4993, 0.3354, 0.5609], ["Ga", 0.6684, 0.6694, 0.5618], ["Ga", 0.832, 0.9988, 0.5618], ["Ga", 0.6657, 0.1643, 0.5614], ["Ga", 0.8334, 0.501, 0.5602], ["Ga", 0.001, 0.8334, 0.5615], ["Ga", 0.9999, 0.333, 0.5605], ["N", 0.0, 0.5, 0.5469], ["N", 0.1667, 0.8333, 0.5469], ["N", 0.0, 0.0, 0.5469], ["N", 0.1667, 0.3333, 0.5469], ["N", 0.3333, 0.6667, 0.5469], ["N", 0.3333, 0.1667, 0.5469], ["N", 0.5, 0.5, 0.5469], ["N", 0.6667, 0.8333, 0.5469], ["N", 0.5, 0.0, 0.5469], ["N", 0.6667, 0.3333, 0.5469], ["N", 0.8333, 0.6667, 0.5469], ["N", 0.8333, 0.1667, 0.5469], ["Ga", 0.0, 0.5, 0.5038], ["Ga", 0.1667, 0.8333, 0.5038], ["Ga", 0.0, 0.0, 0.5038], ["Ga", 0.1667, 0.3333, 0.5038], ["Ga", 0.3333, 0.6667, 0.5038], ["Ga", 0.3333, 0.1667, 0.5038], ["Ga", 0.5, 0.5, 0.5038], ["Ga", 0.6667, 0.8333, 0.5038], ["Ga", 0.5, 0.0, 0.5038], ["Ga", 0.6667, 0.3333, 0.5038], ["Ga", 0.8333, 0.6667, 0.5038], ["Ga", 0.8333, 0.1667, 0.5038], ["N", 0.1667, 0.6667, 0.4897], ["N", 0.3333, 1.0, 0.4897], ["N", 0.1667, 0.1667, 0.4897], ["N", 0.3333, 0.5, 0.4897], ["N", 0.5, 0.8333, 0.4897], ["N", 0.5, 0.3333, 0.4897], ["N", 0.6667, 0.6667, 0.4897], ["N", 0.8333, 1.0, 0.4897], ["N", 0.6667, 0.1667, 0.4897], ["N", 0.8333, 0.5, 0.4897], ["N", 0.0, 0.8333, 0.4897], ["N", 1.0, 0.3333, 0.4897], ["Ga", 0.1667, 0.6667, 0.4465], ["Ga", 0.3333, 1.0, 0.4465], ["Ga", 0.1667, 0.1667, 0.4465], ["Ga", 0.3333, 0.5, 0.4465], ["Ga", 0.5, 0.8333, 0.4465], ["Ga", 0.5, 0.3333, 0.4465], ["Ga", 0.6667, 0.6667, 0.4465], ["Ga", 0.8333, 1.0, 0.4465], ["Ga", 0.6667, 0.1667, 0.4465], ["Ga", 0.8333, 0.5, 0.4465], ["Ga", 0.0, 0.8333, 0.4465], ["Ga", 1.0, 0.3333, 0.4465], ["N", 0.0, 0.5, 0.4324], ["N", 0.1667, 0.8333, 0.4324], ["N", 0.0, 0.0, 0.4324], ["N", 0.1667, 0.3333, 0.4324], ["N", 0.3333, 0.6667, 0.4324], ["N", 0.3333, 0.1667, 0.4324], ["N", 0.5, 0.5, 0.4324], ["N", 0.6667, 0.8333, 0.4324], ["N", 0.5, 0.0, 0.4324], ["N", 0.6667, 0.3333, 0.4324], ["N", 0.8333, 0.6667, 0.4324], ["N", 0.8333, 0.1667, 0.4324], ["Ga", 0.0, 0.5, 0.3893], ["Ga", 0.1667, 0.8333, 0.3893], ["Ga", 0.0, 0.0, 0.3893], ["Ga", 0.1667, 0.3333, 0.3893], ["Ga", 0.3333, 0.6667, 0.3893], ["Ga", 0.3333, 0.1667, 0.3893], ["Ga", 0.5, 0.5, 0.3893], ["Ga", 0.6667, 0.8333, 0.3893], ["Ga", 0.5, 0.0, 0.3893], ["Ga", 0.6667, 0.3333, 0.3893], ["Ga", 0.8333, 0.6667, 0.3893], ["Ga", 0.8333, 0.1667, 0.3893], ["N", 0.1667, 0.6667, 0.3752], ["N", 0.3333, 1.0, 0.3752], ["N", 0.1667, 0.1667, 0.3752], ["N", 0.3333, 0.5, 0.3752], ["N", 0.5, 0.8333, 0.3752], ["N", 0.5, 0.3333, 0.3752], ["N", 0.6667, 0.6667, 0.3752], ["N", 0.8333, 1.0, 0.3752], ["N", 0.6667, 0.1667, 0.3752], ["N", 0.8333, 0.5, 0.3752], ["N", 0.0, 0.8333, 0.3752], ["N", 1.0, 0.3333, 0.3752], ["H", 0.3333, 1.0, 0.3527], ["H", 0.1667, 0.1667, 0.3527], ["H", 0.3333, 0.5, 0.3527], ["H", 0.5, 0.8333, 0.3527], ["H", 0.6667, 0.6667, 0.3527], ["H", 0.6667, 0.1667, 0.3527], ["H", 0.8333, 0.5, 0.3527], ["H", 0.0, 0.8333, 0.3527], ["H", 1.0, 0.3333, 0.3527], ["Ga", 0.9999, 0.5001, 0.9996], ["Ga", 0.1724, 0.8339, 0.9997], ["Ga", 0.9955, 0.9973, 0.0005], ["Ga", 0.1678, 0.3354, 0.9999], ["Ga", 0.333, 0.6675, 0.0041], ["Ga", 0.3338, 0.1693, 0.0015], ["Ga", 0.5017, 0.5014, 0.0014], ["Ga", 0.6651, 0.8346, 0.999], ["Ga", 0.5001, 0.0026, 0.9983], ["Ga", 0.6674, 0.3377, 0.0012], ["Ga", 0.8346, 0.6684, 0.998], ["Ga", 0.8295, 0.1637, 0.0002], ["N", 0.1658, 0.6665, 0.0157], ["N", 0.3355, 0.0035, 0.0137], ["N", 0.1633, 0.1649, 0.0136], ["N", 0.3344, 0.499, 0.0154], ["N", 0.5019, 0.8382, 0.0143], ["N", 0.5002, 0.3357, 0.0151], ["N", 0.6694, 0.6695, 0.0134], ["N", 0.8301, 0.9979, 0.0146], ["N", 0.6648, 0.1694, 0.0137], ["N", 0.8354, 0.5044, 0.0139], ["N", 0.0026, 0.8323, 0.0127], ["N", 0.9985, 0.3307, 0.0131], ["Ga", 0.1659, 0.6666, 0.0579], ["Ga", 0.334, 0.0001, 0.057], ["Ga", 0.1659, 0.1664, 0.057], ["Ga", 0.3334, 0.4993, 0.0579], ["Ga", 0.5013, 0.8351, 0.0572], ["Ga", 0.5003, 0.3339, 0.0578], ["Ga", 0.6677, 0.6676, 0.0568], ["Ga", 0.8325, 0.9994, 0.0573], ["Ga", 0.666, 0.1667, 0.0569], ["Ga", 0.8342, 0.5014, 0.0569], ["Ga", 0.0003, 0.8325, 0.0565], ["Ga", 0.9998, 0.3331, 0.0567], ["N", 0.0, 0.5, 0.0713], ["N", 0.1667, 0.8333, 0.0713], ["N", 0.0, 0.0, 0.0713], ["N", 0.1667, 0.3333, 0.0713], ["N", 0.3333, 0.6667, 0.0713], ["N", 0.3333, 0.1667, 0.0713], ["N", 0.5, 0.5, 0.0713], ["N", 0.6667, 0.8333, 0.0713], ["N", 0.5, 0.0, 0.0713], ["N", 0.6667, 0.3333, 0.0713], ["N", 0.8333, 0.6667, 0.0713], ["N", 0.8333, 0.1667, 0.0713], ["Ga", 0.0, 0.5, 0.1144], ["Ga", 0.1667, 0.8333, 0.1144], ["Ga", 0.0, 0.0, 0.1144], ["Ga", 0.1667, 0.3333, 0.1144], ["Ga", 0.3333, 0.6667, 0.1144], ["Ga", 0.3333, 0.1667, 0.1144], ["Ga", 0.5, 0.5, 0.1144], ["Ga", 0.6667, 0.8333, 0.1144], ["Ga", 0.5, 0.0, 0.1144], ["Ga", 0.6667, 0.3333, 0.1144], ["Ga", 0.8333, 0.6667, 0.1144], ["Ga", 0.8333, 0.1667, 0.1144], ["N", 0.1667, 0.6667, 0.1286], ["N", 0.3333, 1.0, 0.1286], ["N", 0.1667, 0.1667, 0.1286], ["N", 0.3333, 0.5, 0.1286], ["N", 0.5, 0.8333, 0.1286], ["N", 0.5, 0.3333, 0.1286], ["N", 0.6667, 0.6667, 0.1286], ["N", 0.8333, 1.0, 0.1286], ["N", 0.6667, 0.1667, 0.1286], ["N", 0.8333, 0.5, 0.1286], ["N", 0.0, 0.8333, 0.1286], ["N", 1.0, 0.3333, 0.1286], ["Ga", 0.1667, 0.6667, 0.1717], ["Ga", 0.3333, 1.0, 0.1717], ["Ga", 0.1667, 0.1667, 0.1717], ["Ga", 0.3333, 0.5, 0.1717], ["Ga", 0.5, 0.8333, 0.1717], ["Ga", 0.5, 0.3333, 0.1717], ["Ga", 0.6667, 0.6667, 0.1717], ["Ga", 0.8333, 1.0, 0.1717], ["Ga", 0.6667, 0.1667, 0.1717], ["Ga", 0.8333, 0.5, 0.1717], ["Ga", 0.0, 0.8333, 0.1717], ["Ga", 1.0, 0.3333, 0.1717], ["N", 0.0, 0.5, 0.1858], ["N", 0.1667, 0.8333, 0.1858], ["N", 0.0, 0.0, 0.1858], ["N", 0.1667, 0.3333, 0.1858], ["N", 0.3333, 0.6667, 0.1858], ["N", 0.3333, 0.1667, 0.1858], ["N", 0.5, 0.5, 0.1858], ["N", 0.6667, 0.8333, 0.1858], ["N", 0.5, 0.0, 0.1858], ["N", 0.6667, 0.3333, 0.1858], ["N", 0.8333, 0.6667, 0.1858], ["N", 0.8333, 0.1667, 0.1858], ["Ga", 0.0, 0.5, 0.2289], ["Ga", 0.1667, 0.8333, 0.2289], ["Ga", 0.0, 0.0, 0.2289], ["Ga", 0.1667, 0.3333, 0.2289], ["Ga", 0.3333, 0.6667, 0.2289], ["Ga", 0.3333, 0.1667, 0.2289], ["Ga", 0.5, 0.5, 0.2289], ["Ga", 0.6667, 0.8333, 0.2289], ["Ga", 0.5, 0.0, 0.2289], ["Ga", 0.6667, 0.3333, 0.2289], ["Ga", 0.8333, 0.6667, 0.2289], ["Ga", 0.8333, 0.1667, 0.2289], ["N", 0.1667, 0.6667, 0.243], ["N", 0.3333, 1.0, 0.243], ["N", 0.1667, 0.1667, 0.243], ["N", 0.3333, 0.5, 0.243], ["N", 0.5, 0.8333, 0.243], ["N", 0.5, 0.3333, 0.243], ["N", 0.6667, 0.6667, 0.243], ["N", 0.8333, 1.0, 0.243], ["N", 0.6667, 0.1667, 0.243], ["N", 0.8333, 0.5, 0.243], ["N", 0.0, 0.8333, 0.243], ["N", 1.0, 0.3333, 0.243], ["H", 0.3333, 1.0, 0.2655], ["H", 0.1667, 0.1667, 0.2655], ["H", 0.3333, 0.5, 0.2655], ["H", 0.5, 0.8333, 0.2655], ["H", 0.6667, 0.6667, 0.2655], ["H", 0.6667, 0.1667, 0.2655], ["H", 0.8333, 0.5, 0.2655], ["H", 0.0, 0.8333, 0.2655], ["H", 1.0, 0.3333, 0.2655], ["O", 0.8539, 0.6626, 0.6575], ["O", 0.3374, 0.0185, 0.7071], ["O", 0.4827, 0.6985, 0.8636], ["O", 0.5557, 0.5044, 0.7471], ["O", 0.711, 0.1673, 0.905], ["O", 0.7176, 0.6738, 0.9037], ["Al", 0.9917, 0.6027, 0.7889], ["O", 0.3094, 0.7669, 0.8539], ["O", 0.7756, 0.9507, 0.9115], ["O", 0.9482, 0.9612, 0.9611], ["Al", 0.3725, 0.1331, 0.8215], ["O", 0.5332, 0.8593, 0.8063], ["Al", 0.5205, 0.3356, 0.8715], ["O", 0.1406, 0.9274, 0.7536], ["O", 0.0647, 0.9039, 0.6996], ["Al", 0.4154, 0.5972, 0.6796], ["Al", 0.373, 0.5073, 0.855], ["O", 0.3695, 0.1662, 0.6558], ["Al", 0.1742, 0.6488, 0.9477], ["Al", 0.5524, 0.0015, 0.7814], ["Al", 0.0891, 0.4422, 0.7394], ["O", 0.5129, 0.3142, 0.7071], ["O", 0.2044, 0.0776, 0.8069], ["O", 0.4972, 0.3037, 0.8109], ["O", 0.6338, 0.8107, 0.9577], ["O", 0.5337, 0.9674, 0.7412], ["O", 0.4904, 0.987, 0.665], ["O", 0.0942, 0.436, 0.7007], ["O", 0.5212, 0.4901, 0.86], ["Al", 0.7846, 0.3167, 0.8836], ["O", 0.2425, 0.2277, 0.9058], ["O", 0.0199, 0.5165, 0.9603], ["O", 0.9823, 0.4893, 0.6568], ["O", 0.1712, 0.9272, 0.8556], ["O", 0.3521, 0.2038, 0.961], ["O", 0.8564, 0.4771, 0.815], ["Nb", 0.7059, 0.4981, 0.9306], ["Al", 0.4763, 0.6574, 0.9464], ["Al", 0.072, 0.2867, 0.859], ["O", 0.6907, 0.9238, 0.6629], ["O", 0.2103, 0.8203, 0.9606], ["O", 0.4113, 0.6015, 0.9121], ["Al", 0.634, 0.6732, 0.87], ["O", 0.4983, 0.9987, 0.9571], ["Nb", 0.5767, 0.9395, 0.7005], ["O", 0.0177, 0.623, 0.8623], ["O", 0.1697, 0.7883, 0.6593], ["O", 0.8176, 0.6748, 0.9554], ["Al", 0.2028, 0.9313, 0.7877], ["Al", 0.1509, 0.7657, 0.8459], ["O", 0.3546, 0.5597, 0.8187], ["Al", 0.0817, 0.1148, 0.8216], ["Nb", 0.8173, 0.3377, 0.678], ["Al", 0.3467, 0.9032, 0.9314], ["O", 0.7938, 0.7422, 0.7113], ["O", 0.6716, 0.3247, 0.6557], ["Al", 0.1945, 0.4503, 0.7994], ["O", 0.2098, 0.4411, 0.7624], ["Al", 0.835, 0.3826, 0.7444], ["O", 0.674, 0.3822, 0.9618], ["O", 0.7094, 0.7716, 0.7719], ["Al", 0.9061, 0.8033, 0.6794], ["Nb", 0.7356, 0.6514, 0.7465], ["O", 0.0092, 0.9117, 0.9055], ["Al", 0.4183, 0.3769, 0.7258], ["Nb", 0.3385, 0.3306, 0.938], ["Nb", 0.8544, 0.8513, 0.9292], ["Nb", 0.1889, 0.0439, 0.8865], ["Al", 0.982, 0.4841, 0.8411], ["O", 0.0992, 0.5293, 0.8117], ["O", 0.2728, 0.2216, 0.7385], ["O", 0.9356, 0.9532, 0.6579], ["O", 0.2152, 0.4335, 0.8715], ["O", 0.9291, 0.3272, 0.8622], ["O", 0.5302, 0.601, 0.654], ["O", 0.0449, 0.1507, 0.6997], ["O", 0.3389, 0.4434, 0.7024], ["O", 0.8138, 0.4566, 0.9078], ["O", 0.2373, 0.7229, 0.9135], ["Al", 0.1402, 0.608, 0.6778], ["O", 0.4995, 0.5138, 0.9592], ["O", 0.0742, 0.1261, 0.861], ["O", 0.4874, 0.7495, 0.7022], ["O", 0.7081, 0.7706, 0.8378], ["O", 0.8699, 0.1998, 0.6602], ["O", 0.5277, 0.3757, 0.9106], ["O", 0.6667, 0.1732, 0.6991], ["O", 0.6375, 0.1423, 0.8115], ["O", 0.1116, 0.7688, 0.8061], ["O", 0.7845, 0.1189, 0.9613], ["O", 0.8623, 0.6335, 0.7693], ["Nb", 0.7326, 0.8815, 0.8039], ["O", 0.3843, 0.0054, 0.7965], ["Al", 0.1955, 0.8553, 0.6961], ["Al", 0.4151, 0.7362, 0.8302], ["O", 0.9788, 0.0526, 0.7543], ["O", 0.2977, 0.0098, 0.9116], ["O", 0.3713, 0.18, 0.8596], ["O", 0.1964, 0.3214, 0.6532], ["O", 0.7747, 0.0091, 0.7129], ["Al", 0.87, 0.0504, 0.6776], ["Al", 0.3716, 0.7224, 0.8919], ["Al", 0.1612, 0.3267, 0.6885], ["O", 0.1718, 0.7014, 0.7106], ["O", 0.1108, 0.288, 0.8192], ["O", 0.4876, 0.8902, 0.9094], ["O", 0.8289, 0.4468, 0.71], ["O", 0.3304, 0.656, 0.9636], ["O", 0.6922, 0.3262, 0.7669], ["Al", 0.8492, 0.0958, 0.7467], ["O", 0.0003, 0.5167, 0.7575], ["O", 0.7365, 0.0324, 0.7777], ["Nb", 0.4792, 0.1614, 0.6853], ["O", 0.9167, 0.9924, 0.8112], ["Nb", 0.6655, 0.0224, 0.9304], ["Nb", 0.671, 0.3182, 0.8075], ["Nb", 0.1144, 0.0548, 0.7303], ["O", 0.9114, 0.2745, 0.742], ["O", 0.2037, 0.3427, 0.9596], ["O", 0.6672, 0.3269, 0.8588], ["O", 0.288, 0.6177, 0.6593]]}, "definitions": "The barrier for holes is the channel's valence edge less the insulator's, and that for electrons is the insulator's conduction edge less the channel's. By our own rule, the glass's valence edge passes over one filled level for every 20 anions, which in oxides usually puts it 0.2 to 0.7 eV under the highest, and with nitrogen can put it further. Its conduction edge passes over up to as many empty levels that are spread over fewer than ten atoms.", "run_times": ["r²SCAN and HSE06 on the channel's crystal (4 atoms): 11 s on 16 vCPUs (Intel Xeon).", "melt, quench and vibrations of the glass with PET-MAD, 6 runs (112 atoms): 2,189 to 4,916 s each on 4 vCPUs (AMD EPYC).", "r²SCAN relaxation of the glass in the DFT code, 6 runs (112 atoms): 214 to 673 s each on 16 vCPUs (AMD EPYC, Intel Xeon).", "levels of the glass in the DFT code, once with HSE06 and twice with dielectric-dependent PBE0, 6 runs (112 atoms): 176 to 560 s each on 16 vCPUs (AMD EPYC, Intel Xeon).", "melt and quench of the insulator on the channel with PET-MAD, 10 runs (289 atoms): 715 to 1,862 s each on 16 vCPUs (AMD EPYC, Intel Xeon).", "r²SCAN relaxation of the stack in the DFT code, 10 runs (379 atoms): 318 to 769 s each on 16 vCPUs (AMD EPYC, Intel Xeon)."]}